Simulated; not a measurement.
{"formula": "V3WTe7Se", "space_group": "R3m", "property": "band gap", "method": {"name": "HSE06, without phonons or spin–orbit coupling", "program": "dft", "known_error": "In our tests HSE06 left no gap in two magnets that are measured to have one of about 1 eV or more."}, "notes": ["The calculation keeps the crystal's symmetry, so it could miss a gap that needs orbitals or charges to order, or atoms to pair.", "The remaining notes are on the crystal's structure and ground state.", "Without a U, r²SCAN+rVV10 can turn an insulating sulfide or selenide with moments into a metal, as r²SCAN did GaV₄S₈ in our tests, though most such metals had no gap in HSE06 either.", "r²SCAN+rVV10 can give a metal moments that are too large, or that the real one lacks, and can choose the wrong order."], "caution": "The crystal's structure or ground state is in some doubt; see the notes after the results.", "values": {"band_gap_eV": 0.0}, "structure": {"cell": {"a": 3.565, "c": 82.551}, "sites": [["V", "3a", 0, 0, 0], ["V", "3a", 0, 0, 0.2481], ["V", "3a", 0, 0, 0.5042], ["W", "3a", 0, 0, 0.7525], ["Te", "3a", 0, 0, 0.0642], ["Te", "3a", 0, 0, 0.1075], ["Te", "3a", 0, 0, 0.3122], ["Te", "3a", 0, 0, 0.3545], ["Te", "3a", 0, 0, 0.6032], ["Te", "3a", 0, 0, 0.8164], ["Te", "3a", 0, 0, 0.8586], ["Se", "3a", 0, 0, 0.564]], "relaxed_in": "r²SCAN+rVV10", "starting_structure": "a calculated one, made by putting other elements into a structure from the Materials Project or the Crystallography Open Database and relaxing it with the learned potential PET-OMat"}, "ground_state": {"method": "r²SCAN+rVV10", "program": "dft", "energy_above_hull_meV_per_atom": 125, "band_gap_eV": 0.0, "band_gap_with_spin_orbit_eV": 0.0, "magnetic_order": "ferrimagnetic", "kind_of_order_is_decided_in_this_method": false}, "notes_on_the_results": {"notes": ["The valence and conduction bands overlap, by at least 0.49 eV.", "It isn't counted as a half-metal in HSE06: the minority spin has a gap of 0.52 eV, but the Fermi level lies at or beyond its lower edge.", "The remaining notes are on the crystal's structure and ground state.", "The magnetic order is undecided, since the lowest states are too close to rank with confidence.", "The V ions lie on a symmetry axis and, by a rough count from the net moment, may have their d level partly filled, and no run started from a Jahn–Teller distortion that alternates from ion to ion. So r²SCAN+rVV10 could have missed a gap that needs such a distortion, or an order of the orbitals or charges."]}, "run_times": {"this_property": ["HSE06 single point with band energies (12 atoms, 64 k-points, bands at 4 k-points, spin-polarised): 3.5 min on 16 vCPUs (AMD EPYC).", "HSE06 single point with band energies (12 atoms, 64 k-points, bands at 4 k-points, spin-polarised): 1.9 min on 32 vCPUs (AMD EPYC).", "PBEsol+U single point, 4 runs (12 atoms, 16 k-points, spin-polarised): 47 s to 8.6 min each on 4 vCPUs (AMD EPYC), summing to 23 min.", "PBEsol+U search for the lowest filling of the orbitals (12 atoms, 16 k-points, spin-polarised, light settings): 10 min on 4 vCPUs (AMD EPYC).", "PBEsol+U single point, 2 runs (12 atoms, 16 k-points, spin-polarised): 15 to 25 s each on 4 vCPUs (AMD EPYC).", "Together these used 4.2 vCPU-hours."]}}